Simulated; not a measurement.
{"title": "HCl splitting its H–Cl bond, from starts over Ga and Sb, on bare GaSb(110)", "sort": "an etchant's dissociation", "process": "chemical etching, by neutral molecules or atoms in a vacuum, with no ions, light or solvent", "equation": "the surface + HCl(g) → Cl (on 1 Ga) + H (on 1 Sb)", "notation": "A star marks an atom that is bound to the rest of the solid, a dot a dangling bond, and (g) one molecule or atom in the gas.", "surface": "bare GaSb(110).", "molecules": ["HCl, hydrogen chloride"], "series": [{"series": "A molecule parts over two of the surface's atoms (the proton's relay: none; the surface: bare GaSb(110); the atoms to which its halves are drawn: Ga and Sb)", "what_changes": "the etchant", "here": "HCl"}, {"series": "A molecule parts over two of the surface's atoms (the etchant: HCl; the proton's relay: none; the surface: bare GaSb(110); the atoms to which its halves are drawn: Ga and Sb; the earlier steps' gas: HCl)", "what_changes": "the number of earlier steps on that atom", "here": "0"}], "method": {"slab": "The slab was cut from the bulk crystal, with 5 atomic layers and a bare, relaxed back. The lowest 2 are held. For this record DFT relaxed all but the 24 held atoms of the slab's 60 (Ga₃₀Sb₃₀), in a periodic cell of 12.95 by 12.21 Å at 90° (1.58 nm²) that is 25 Å high. The cell's sides and the held atoms' places were set beforehand, with our DFT code, another plane-wave PAW code.", "dft": "Plane-wave PAW DFT in VASP 6.6.1, with a cutoff of 500 eV, a 2×2 mesh of k-points shifted from Γ by 0.5 and 0.5 of a step, Gaussian smearing of 0.01 eV and a dipole correction. Each gas is one molecule in a box, at the same cutoff. The PAW datasets are VASP's Cl_h, Ga_d, H_GW and Sb_GW, whose projectors are applied in real space on slabs. Structures were converged on r²SCAN+rVV10's own forces, to 0.045 eV/Å unless a doubt says otherwise, by our optimiser, in which a learned potential only chooses the next point. Each energy is then a single point from a fresh start, with its total moment held at a whole number. Where a closed shell on a slab had orbitals that polarise easily, or a narrow gap, a start with opposed moments was tried too, and a triplet if that won, if the gap was narrow or, in r²SCAN+rVV10, if one atom had filled and empty levels close together. A molecule with a small gap was tried at other total moments. Other methods began from r²SCAN+rVV10's moments, and on a slab kept an open shell's total. The lowest state is given, and that search can miss a lower one. The values in HSE06-D3(BJ), rev-vdW-DF2 and RPBE are such single points on r²SCAN+rVV10's structures, and not those methods' own minima or saddles. RPBE has no dispersion term, so can put a state that dispersion binds, as it does a large adsorbed molecule, far too high. Short launches in RPBE start each run, seed its spins, and print the charges of r²SCAN+rVV10's orbitals, which they then hold still. Their energies and forces, of which VASP can warn, aren't used. HSE06's exact exchange is on VASP's coarser grid (PRECFOCK = Fast), which by an estimate puts about 1% of such cases off by 0.02 to 0.05 eV, or over 10% of a small value.", "search": "Paths were searched with the potential PET-MAD (PET-MAD-S 1.6, learned from r²SCAN without spin), with D3(BJ) added. From 4 choices of reacting atoms it relaxed 98 poses with the bonds half made, tried to climb from 4 of them to saddles, and drove the bonds from 10 other starts, and found 14 paths, repeats included. The choices were of these sorts: over two bonded atoms; over two atoms that aren't bonded. 4 of the lowest paths were then tried in DFT. The record gives one that runs downhill from the gas if there is one, and otherwise the lowest, preferring those without side reactions. Each saddle has a negative curvature in DFT, and was followed down on both sides. A lower path, or another reaction altogether, may exist. Any barrier between the gas and the path's start wasn't searched for in DFT. Beside those counts, a second search from 24 new starts, with another learned potential, offered DFT two further paths.", "zero_point_terms": "They are harmonic, from the vibrations of 10 atoms at and around the reacting bonds, with all the others held. DFT's are from central differences of 0.03 Å, which soften the turning of an X–H, so that a free H₂'s or HF's reads up to about 200i cm⁻¹. "}, "known_errors": ["This sort of step hasn't been checked against measurements. Where 17 saddles from the same search were set against experiments, mostly for small molecules on silicon and metals, r²SCAN+rVV10's energy from the gas was off by 0.38 eV on average (70% of their mean size), and too low in 16. These checks, and any counts of repeated searches, are from calculations in our DFT code, another code. The quickest 26 of 28 steps that were searched afresh in both codes had the same sort of outcome, though in one a search found only a part of the path. Their r²SCAN+rVV10 barriers and other energies differed by a mean 0.018 eV (under 2%), and by at most 0.05 eV but for two reaction energies (0.13 and 0.28 eV), whose searches probably found different products. The other 2 weren't compared.", "In a random 44 steps with a whole barrier, a harder search from another seed moved that by a mean 0.04 eV (3%), and lowered no highest saddle by over 0.05 eV, but in two it found only a barrier 0.3 or 0.5 eV (5 or 48%) higher. Of eight with a partial or stray path, it lowered one by 1.05 eV (75% of those barriers' mean). Of 11 with no barrier, it gave a saddle in one. ", "Energies are electronic ones, extrapolated to no smearing, with no zero-point, thermal or entropy terms and no spin–orbit coupling. They hold for this slab and coverage, and the slab's size wasn't varied for this case."], "reacting_bonds": {"mechanism_searched": "The molecule's Cl is drawn towards Ga, but may end elsewhere. Its H is drawn towards Sb, but may end elsewhere.", "site_and_mechanism": "over two atoms that aren't bonded", "bonds_to_break": ["Cl61–H62"], "pairs_that_the_search_drew_together": ["Ga49–Cl61", "Sb56–H62"]}, "outcome": "One saddle was found on the path.", "values": [{"quantity": "barrier", "definition": "The energy of the saddle less that of the path's start.", "eV": {"r²SCAN+rVV10": 0.06, "HSE06-D3(BJ)": 0.12, "rev-vdW-DF2": 0.05, "RPBE": 0.1}, "agreement": "The slab's 3 methods with dispersion span 0.07 eV.", "zero_point_term_to_add_eV": {"r²SCAN+rVV10": -0.08}}, {"quantity": "saddle's energy from the gas", "definition": "The energy of the saddle less that of the reactants apart. It's negative where the saddle lies below the gas's level.", "eV": {"r²SCAN+rVV10": -0.4, "HSE06-D3(BJ)": -0.39, "rev-vdW-DF2": -0.37, "RPBE": 0.09}, "agreement": "The slab's 3 methods with dispersion agree on the sign, and span 0.03 eV, or 8% of r²SCAN+rVV10's value. RPBE, without dispersion, has the opposite sign to r²SCAN+rVV10.", "zero_point_term_to_add_eV": {"r²SCAN+rVV10": -0.06}}, {"quantity": "reverse barrier", "definition": "The energy of the saddle less that of the path's end.", "eV": {"r²SCAN+rVV10": 0.49, "HSE06-D3(BJ)": 0.53, "rev-vdW-DF2": 0.43, "RPBE": 0.45}, "agreement": "The slab's 3 methods with dispersion span 0.10 eV, or 20% of r²SCAN+rVV10's value.", "zero_point_term_to_add_eV": {"r²SCAN+rVV10": -0.08}}, {"quantity": "adsorption energy", "definition": "The energy of the path's start less that of the reactants apart. It's negative where the gas binds, before it reacts. Only places near the reacting sites were searched.", "eV": {"r²SCAN+rVV10": -0.46, "HSE06-D3(BJ)": -0.51, "rev-vdW-DF2": -0.42, "RPBE": -0.01}, "agreement": "The slab's 3 methods with dispersion agree on the sign, and span 0.09 eV, or 20% of r²SCAN+rVV10's value.", "zero_point_term_to_add_eV": {"r²SCAN+rVV10": 0.02}}, {"quantity": "reaction energy", "definition": "The energy of the path's end less that of the reactants apart. It's negative where the step releases energy. The product is the minimum in which this path ends, and may not be the lowest.", "eV": {"r²SCAN+rVV10": -0.89, "HSE06-D3(BJ)": -0.92, "rev-vdW-DF2": -0.8, "RPBE": -0.36}, "agreement": "The slab's 3 methods with dispersion agree on the sign, and span 0.12 eV, or 13% of r²SCAN+rVV10's value. RPBE, without dispersion, has the same sign as r²SCAN+rVV10.", "zero_point_term_to_add_eV": {"r²SCAN+rVV10": 0.02}}, {"quantity": "reaction energy to the lowest product found", "definition": "The energy of the same bond's splitting, to the lowest product of a separate search over sites and conformers, which a learned potential proposed and DFT relaxed. No path to that product was calculated. This case's series take this value. Its route or site: over two bonded atoms. In it Ga49 is bonded to Cl61, Sb59, Sb43 and Sb55; Sb55 is bonded to H62, Ga51, Ga40 and Ga49; Cl61 is bonded to Ga49; H62 is bonded to Sb55.", "eV": {"r²SCAN+rVV10": -1.12, "HSE06-D3(BJ)": -1.16, "rev-vdW-DF2": -0.99, "RPBE": -0.57}, "agreement": "The slab's 3 methods with dispersion agree on the sign, and span 0.17 eV, or 15% of r²SCAN+rVV10's value. RPBE, without dispersion, has the same sign as r²SCAN+rVV10."}], "rate_constants": {"about": "log₁₀ of rates in s⁻¹ over one saddle at one site, by harmonic transition-state theory. Each takes its method's energies, and r²SCAN+rVV10's quantum vibrations of the atoms that the zero-point terms cover, with those under 50 cm⁻¹ raised to that. The spread is that of the methods with dispersion. It isn't the whole error, since tunnelling, other paths, anharmonic motion and the other atoms' entropy are left out. None is given where a barrier is too low for the theory, or from a molecule that the method binds by under 3kT. They haven't been checked against measurements, and aren't rates of growth or etching.", "tables": [{"of": "From the path's start over the saddle. The molecule can desorb instead, so this doesn't rank gases by how readily they react.", "rates": [{"celsius": 25, "log10_per_second": {"r²SCAN+rVV10": null, "HSE06-D3(BJ)": 11.5, "rev-vdW-DF2": null, "RPBE": null}}, {"celsius": 250, "log10_per_second": {"r²SCAN+rVV10": null, "HSE06-D3(BJ)": 11.8, "rev-vdW-DF2": null, "RPBE": null}}, {"celsius": 600, "log10_per_second": {"r²SCAN+rVV10": null, "HSE06-D3(BJ)": 12.0, "rev-vdW-DF2": null, "RPBE": null}}]}, {"of": "Backwards from the path's end over the saddle.", "rates": [{"celsius": 25, "log10_per_second": {"r²SCAN+rVV10": 5.3, "HSE06-D3(BJ)": 4.5, "rev-vdW-DF2": 6.2, "RPBE": 5.9}, "spread_in_decades": 1.7}, {"celsius": 250, "log10_per_second": {"r²SCAN+rVV10": 8.3, "HSE06-D3(BJ)": 7.9, "rev-vdW-DF2": 8.9, "RPBE": 8.7}, "spread_in_decades": 1.0}, {"celsius": 600, "log10_per_second": {"r²SCAN+rVV10": 10.0, "HSE06-D3(BJ)": 9.7, "rev-vdW-DF2": 10.3, "RPBE": 10.2}, "spread_in_decades": 0.6}]}]}, "states": {"about": "All of these are r²SCAN+rVV10's, unless a key names another method. An atom's number is its place in the cell, and a bonded neighbour is any atom within about 1.3 times the sum of the covalent radii, which at a saddle can be a mere contact. Energies count from the surface before the step, with any arriving gas far away. An imaginary wavenumber is from DFT's curvature along a direction that the optimiser's model gave, so its size is roughly a lower limit. Stiff vibrations are the harmonic ones above 1300 cm⁻¹, of the atoms around the reacting bonds alone. A slab's gap and edges are those of the whole thin slab at its k-points, surface states and underside included, so they aren't the material's own. Those points omit Γ, so they can overstate even the slab's gap, and serve only to compare states. Where a molecule has no bound empty level, its LUMO is a state of its box. The dipole is the whole cell's, and is positive where its positive end is on top. Bader's charges are from VASP's smooth valence density, in basins that critic2 found, and in tests lay up to 0.23 e from those of our DFT code (about 6% of Si's, and 10% of H's). ", "in_order": [{"state": "the surface before the step", "is": "a minimum", "bonded_neighbours_Å": {"Ga49": "Sb43 2.62, Sb59 2.63, Sb55 2.63", "Sb56": "Ga52 2.63, Ga50 2.63, Ga39 2.68"}, "bader_charges_e": {"Ga49": 0.32, "Sb56": -0.28}, "gap_eV": {"r²SCAN+rVV10": 1.33, "HSE06-D3(BJ)": 1.67}, "band_edges_from_the_vacuum_eV": {"r²SCAN+rVV10": {"highest_filled": -5.12, "lowest_empty": -3.79}, "HSE06-D3(BJ)": {"highest_filled": -5.24, "lowest_empty": -3.57}}, "dipole_e_Å": 0.0}, {"state": "the arriving gas", "is": "a molecule of HCl", "lengths_Å": {"Cl61–H62": 1.28}, "stiff_vibrations_per_cm": [2979], "bonded_neighbours_Å": {"Cl61": "H62 1.28", "H62": "Cl61 1.28"}, "bader_charges_e": {"Cl61": -0.3, "H62": 0.3}, "homo_lumo_gap_eV": {"r²SCAN+rVV10": 7.79, "HSE06-D3(BJ)": 8.3}}, {"state": "the path's start", "is": "a minimum", "energy_eV": -0.46, "lengths_Å": {"Cl61–H62": 1.34, "Ga49–Cl61": 2.76, "Sb56–H62": 2.46}, "stiff_vibrations_per_cm": [2044], "bonded_neighbours_Å": {"Ga49": "Sb43 2.62, Sb55 2.64, Sb59 2.66, Cl61 2.76", "Sb56": "Ga50 2.63, Ga52 2.64, Ga39 2.68", "Cl61": "H62 1.34, Ga49 2.76", "H62": "Cl61 1.34"}, "bader_charges_e": {"Ga49": 0.41, "Sb56": -0.36, "Cl61": -0.4, "H62": 0.31, "sum over the atoms from the gas": -0.09}, "gap_eV": {"r²SCAN+rVV10": 1.33, "HSE06-D3(BJ)": 1.67}, "dipole_e_Å": 0.0}, {"state": "the saddle", "is": "a saddle", "energy_eV": -0.4, "lengths_Å": {"Cl61–H62": 1.58, "Ga49–Cl61": 2.5, "Sb56–H62": 2.02}, "imaginary_wavenumber_per_cm": 406, "bonded_neighbours_Å": {"Ga49": "Cl61 2.50, Sb43 2.63, Sb55 2.65, Sb59 2.68", "Sb56": "H62 2.02, Ga50 2.63, Ga52 2.66, Ga39 2.68", "Cl61": "H62 1.58, Ga49 2.50", "H62": "Cl61 1.58, Sb56 2.02"}, "bader_charges_e": {"Ga49": 0.49, "Sb56": -0.3, "Cl61": -0.5, "H62": 0.18, "sum over the atoms from the gas": -0.32}, "gap_eV": {"r²SCAN+rVV10": 1.31, "HSE06-D3(BJ)": 1.65}, "dipole_e_Å": -0.07}, {"state": "the path's end", "is": "a minimum", "energy_eV": -0.89, "lengths_Å": {"Cl61–H62": 3.14, "Ga49–Cl61": 2.23, "Sb56–H62": 1.7}, "stiff_vibrations_per_cm": [1978], "bonded_neighbours_Å": {"Ga49": "Cl61 2.23, Sb43 2.66, Sb55 2.67, Sb59 2.67", "Sb56": "H62 1.70, Ga52 2.66, Ga50 2.67, Ga39 2.69", "Cl61": "Ga49 2.23", "H62": "Sb56 1.70"}, "bader_charges_e": {"Ga49": 0.64, "Sb56": -0.01, "Cl61": -0.65, "H62": -0.21, "sum over the atoms from the gas": -0.86}, "gap_eV": {"r²SCAN+rVV10": 1.25, "HSE06-D3(BJ)": 1.6}, "dipole_e_Å": -0.2}]}, "structures": {"about": "Positions in Å of the reacting groups and the atoms that hold them, with the vacuum along +z. The minima and saddles are r²SCAN+rVV10's. The slab is periodic in its plane, so two bonded atoms may be printed a cell apart.", "the path's start": "Ga39 6.46 -0.05 12.77; Sb43 4.31 1.49 12.72; Ga49 4.36 3.35 14.57; Ga50 4.26 -2.64 14.42; Ga52 8.66 -2.61 14.43; Sb55 6.49 4.78 15.19; Sb56 6.44 -1.35 15.11; Sb59 2.19 4.73 15.23; Cl61 4.63 1.59 16.68; H62 5.41 0.62 16.17", "the saddle": "Ga39 6.44 -0.01 12.69; Sb43 4.30 1.51 12.69; Ga49 4.43 3.20 14.70; Ga50 4.17 -2.66 14.41; Ga52 8.69 -2.59 14.45; Sb55 6.51 4.78 15.20; Sb56 6.39 -1.37 15.00; Sb59 2.25 4.66 15.26; Cl61 4.83 1.49 16.47; H62 5.68 0.29 15.91", "the path's end": "Ga39 6.43 0.05 12.67; Sb43 4.29 1.57 12.76; Ga49 4.33 3.18 14.88; Ga50 4.07 -2.75 14.44; Ga52 8.87 -2.76 14.41; Sb55 6.45 4.77 15.23; Sb56 6.48 -1.65 14.76; Sb59 2.20 4.75 15.23; Cl61 4.39 1.66 16.52; H62 6.53 -0.59 16.09"}, "run_times": ["search for the step's paths with the learned potential PET-MAD and D3(BJ) (62 atoms): 177 s on 16 vCPUs (Intel Xeon).", "starts for a second search with the learned potential PET-MAD and D3(BJ) (62 atoms): 83 s on 8 vCPUs (Intel Xeon).", "searches for saddles and their ends with a learned potential, and not DFT (62 atoms): 4 s on one shared H100.", "single points on a second search's paths with the learned potential PET-MAD and D3(BJ) (62 atoms): 26 s on 4 vCPUs (Intel Xeon).", "r²SCAN+rVV10 relaxation in VASP, with the learned potential PET-MAD choosing the steps, 5 runs (60 to 62 atoms): 315 to 1,026 s each on 32 vCPUs (AMD EPYC).", "r²SCAN+rVV10 single point in VASP, after a rough start in RPBE, 8 runs (60 to 62 atoms): 968 to 3,461 s each on 32 vCPUs (AMD EPYC, Intel Xeon).", "r²SCAN+rVV10 relaxation of a molecule in VASP, with the learned potential PET-MAD choosing the steps (2 atoms): 57 s on 8 vCPUs (AMD EPYC).", "r²SCAN+rVV10 single point of a molecule in VASP, after a rough start in RPBE (2 atoms): 91 s on 8 vCPUs (AMD EPYC).", "r²SCAN+rVV10 search for saddles and their ends in VASP, with the learned potential PET-MAD choosing the steps (62 atoms): 6,220 s on 32 vCPUs (AMD EPYC).", "search for the lowest product with the learned potential PET-MAD and D3(BJ) (62 atoms): 67 s on 16 vCPUs (AMD EPYC).", "rev-vdW-DF2 single point in VASP, after a rough start in RPBE, 5 runs (60 to 62 atoms): 753 to 1,220 s each on 32 vCPUs (AMD EPYC, Intel Xeon).", "RPBE single point in VASP, after a rough start in RPBE, 5 runs (60 to 62 atoms): 501 to 762 s each on 32 vCPUs (AMD EPYC, Intel Xeon).", "HSE06-D3(BJ) single point in VASP, after a rough start in RPBE, 5 runs (60 to 62 atoms): 2,830 to 13,571 s each on 32 vCPUs (AMD EPYC, Intel Xeon).", "rev-vdW-DF2 single point of a molecule in VASP, after a rough start in RPBE (2 atoms): 48 s on 8 vCPUs (AMD EPYC).", "RPBE single point of a molecule in VASP, after a rough start in RPBE (2 atoms): 26 s on 8 vCPUs (AMD EPYC).", "HSE06-D3(BJ) single point of a molecule in VASP, after a rough start in RPBE (2 atoms): 37 s on 8 vCPUs (AMD EPYC).", "r²SCAN+rVV10 force constants by finite differences in VASP, 4 runs (60 to 62 atoms): 7,508 to 11,910 s each on 32 vCPUs (AMD EPYC, Intel Xeon).", "r²SCAN+rVV10 force constants by finite differences in VASP (2 atoms): 359 s on 8 vCPUs (AMD EPYC)."]}